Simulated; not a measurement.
{"formula": "Sr6BiO8", "space_group": "Fm-3m", "property": "electric field gradients and quadrupole couplings", "method": {"name": "r²SCAN", "program": "dft", "known_error": "In our tests on 74 crystals, none a known magnet or with a U, 83 quadrupole couplings lay typically 10% from the measured ones, but small ones can be far off, and in four salts with nearly degenerate d orbitals Fe's Mössbauer splittings were mostly 1.6 to 3 times too large."}, "notes": ["The gradients are for atoms at rest. Vzz is the tensor's principal value of largest size. A coupling is the size of eQVzz/h, for the isotope's tabulated quadrupole moment Q (Stone, IAEA, INDC(NDS)-0833, 2021). A site's number counts its element's sites in the structure's order.", "Spin–orbit coupling is left out, which can move the gradients at and beside Bi. In our tests it moved some heavy elements' by next to nothing, and Bi's in Bi₂Se₃ by over half.", "The gradients are those of the magnetic state, whose order, uneven filling of the orbitals or slight distortion can give a site a gradient or an asymmetry that the structure's symmetry forbids. Where it makes a site's atoms differ, the largest is given. An NQR line leaves out the hyperfine field of that order, which would split it.", "The remaining notes are on the crystal's structure and ground state.", "Without a U, r²SCAN can turn an insulating oxide or halide with moments into a metal.", "r²SCAN can give a metal moments that are too large, or that the real one lacks, and can choose the wrong order."], "caution": "Some of these results are doubtful; see the notes after them.", "values": {"sites": {"Sr": {"Vzz_1e21_V_per_m2": 5.8, "asymmetry": 0.66, "isotope": "87Sr", "quadrupole_coupling_size_MHz": 42.8, "highest_NQR_line_MHz": 6.87}, "Bi": {"Vzz_1e21_V_per_m2": 0.0}, "O1": {"Vzz_1e21_V_per_m2": 0.0}, "O2": {"Vzz_1e21_V_per_m2": 7.09, "asymmetry": 0.0, "Vzz_axis": "along ⟨100⟩ (towards a neighbouring Bi)", "isotope": "17O", "quadrupole_coupling_size_MHz": 4.39, "highest_NQR_line_MHz": 1.32}}}, "structure": {"cell": {"a": 10.247}, "sites": [["Sr", "24d", 0, 0.25, 0.25], ["Bi", "4a", 0, 0, 0], ["O", "8c", 0.25, 0.25, 0.25], ["O", "24e", 0.2218, 0, 0]], "relaxed_in": "r²SCAN", "starting_structure": "a calculated one from the Alexandria database"}, "ground_state": {"method": "r²SCAN", "program": "dft", "energy_above_hull_meV_per_atom": 34, "magnetic_order": "ferromagnetic", "kind_of_order_is_decided_in_this_method": false}, "notes_on_the_results": {"notes": ["By Löwdin's projections, O2's p orbital along the axis of Vzz holds 1.54 electrons, and the two across it 1.73 each on average. These counts move charge from anions to cations, so they compare only between sites with like neighbours, and to about 0.03 electron. In our tests an imbalance of under 0.2 electron followed the gradient poorly.", "At Sr, a coarser mesh of k-points may change the gradient by up to a quarter, or by 0.04 × 10²¹ V/m² where it is small.", "The remaining notes are on the crystal's structure and ground state.", "The magnetic order is undecided, since the lowest states are too close to rank with confidence.", "The ground state's Fermi level lies about 1.0 eV above a gap of about 1.0 eV, with 1 electron between them for every 15 atoms, and about 0.5 eV below a gap of about 2.3 eV, with 1 hole between them for every 15 atoms.", "By the formula's charges, its Bi has a partly filled s shell, so in the real crystal those ions may split into two valences, and have no moments. In our tests the lowest forms of BaBiO₃, SrBiO₃ and BiO₂ had two Bi sites and no moments."]}, "run_times": {"this_property": ["r²SCAN single point with electric field gradients (15 atoms, 9×9×9 k-mesh, spin-polarised): 18 s on 16 vCPUs (AMD EPYC).", "r²SCAN single point with electric field gradients (15 atoms, 7×7×7 k-mesh, spin-polarised): 34 s on 4 vCPUs (AMD EPYC).", "r²SCAN single point (15 atoms, 7×7×7 k-mesh, spin-polarised): 43 s on 4 vCPUs (AMD EPYC).", "Together these used 9.9 vCPU-minutes."]}}